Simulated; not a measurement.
{"formula": "RbRh(PO4)2", "space_group": "C2/m", "property": "magnetic ground state among collinear orders", "method": {"name": "r²SCAN", "program": "dft", "known_error": "On insulators without a U in our tests, it told rightly whether a magnet has a net moment or is an antiferromagnet in 124 of 135, missed measured ordered moments by 0.4 μB on average, and gave an order to 9 of 22 that really have none. Its competing phases and elements may have used any of our builds. Put on one zero, their energies agreed within 0.13 meV per atom in nine of ten, but about one magnetic run in fifty ended in another state."}, "notes": ["The moments are spins alone, and a site's is that within a sphere whose radius is about 0.4 of its atom's shortest bond. That holds only a third to three quarters of a 4d or 5d ion's spin.", "A label such as O1 counts that element's sites, in the structure's order."], "caution": "Some of these results are doubtful; see the notes after them.", "structure": {"cell": {"a": 8.018, "b": 5.194, "c": 8.297, "beta": 95.83}, "sites": [["Rb", "2a", 0, 0, 0], ["Rh", "2c", 0, 0, 0.5], ["P", "4i", 0.3743, 0, 0.6851], ["O", "4i", 0.2426, 0, 0.5337], ["O", "4i", 0.3141, 0, 0.8483], ["O", "8j", 0.0104, 0.2603, 0.3326]], "relaxed_in": "r²SCAN", "starting_structure": "a calculated one from the Open Quantum Materials Database"}, "values": {"magnetic_order": "antiferromagnetic", "kind_of_order_is_decided_in_this_method": true, "net_moment_μB_per_formula_unit": 0.0, "site_moments_μB": {"Rh": [0.7, -0.7], "O1": [0.09, -0.09], "O3": [0.07, -0.07]}, "list_of_orders": [{"order": "the ground state's order (spins opposed in half of the Rh–Rh pairs at 4.77 Å and all at 8.30 Å)", "energy_meV_per_magnetic_atom": -43}, {"order": "spins opposed in half of the Rh–Rh pairs at 4.77 Å and none at 8.30 Å", "energy_meV_per_magnetic_atom": -43}, {"order": "parallel spins", "energy_meV_per_magnetic_atom": 0}, {"order": "spins opposed in none of the Rh–Rh pairs at 4.77 Å and all at 8.30 Å", "energy_meV_per_magnetic_atom": 0.1}, {"order": "spins opposed in all of the Rh–Rh pairs at 4.77 Å and all at 8.30 Å", "energy_meV_per_magnetic_atom": 7.0}]}, "ground_state": {"method": "r²SCAN", "program": "dft", "energy_above_hull_meV_per_atom": 45}, "notes_on_the_results": {"notes": ["By their coarse meshes of k-points, the list's energies can be several meV off.", "Spins are opposed in half of the Rh–Rh pairs at 4.78 Å and in all at 5.19 Å. The spins form alternating (1 1 −1) layers, 3.9 Å apart.", "This is the lowest state found from seven collinear starts. The list's distances and energies, per Rh, are from rougher runs with fewer k-points, on the structure relaxed from parallel spins. With the two compared states relaxed and with the full k-points, this state lies 47 meV per Rh below parallel spins. The list leaves out further states, from +9.1 up. In the list, the states at 0, +0.1 and +7.0 are metals.", "In its magnetic order, a distortion shifts atoms by up to 0.02 Å, which is averaged out in the structure that is given.", "Without a U, the gap in r²SCAN of a compound with moments on an open d shell can be several times too narrow.", "The ground state leaves out spin–orbit coupling, which is strong on Rh, and can change or remove the moments, and with them the order and any gap."]}}